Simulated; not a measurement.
{"formula": "SiO2", "space_group": "P2_1/c", "property": "electric field gradients and quadrupole couplings", "method": {"name": "r²SCAN", "program": "dft", "known_error": "In our tests on 74 crystals, 83 quadrupole couplings of various elements lay typically 10% from the measured ones, and within 25% four times in five, though small ones can be far off."}, "notes": ["The gradients are for atoms at rest. Vzz is the tensor's principal value of largest size. A coupling is the size of eQVzz/h, for the isotope's tabulated quadrupole moment Q (Stone, IAEA, INDC(NDS)-0833, 2021). A site's number counts its element's sites in the structure's order.", "The remaining notes are on the crystal's structure and ground state.", "A crystal with this formula and space group has been made, but this one began from another, predicted structure, and needn't have the same arrangement of atoms.", "The gap in r²SCAN is typically 20 to 30% too narrow, by our tests."], "caution": "The crystal's structure or ground state is in some doubt; see the notes after the results.", "values": {"sites": {"Si1": {"Vzz_1e21_V_per_m2": 0.75, "asymmetry": 0.2}, "Si2": {"Vzz_1e21_V_per_m2": 0.78, "asymmetry": 0.21}, "O1": {"Vzz_1e21_V_per_m2": 9.0, "asymmetry": 0.22, "Vzz_axis": "at 19° to its shortest bond (to Si)", "isotope": "17O", "quadrupole_coupling_size_MHz": 5.57, "highest_NQR_line_MHz": 1.66}, "O2": {"Vzz_1e21_V_per_m2": 9.55, "asymmetry": 0.09, "Vzz_axis": "towards a neighbouring Si", "isotope": "17O", "quadrupole_coupling_size_MHz": 5.91, "highest_NQR_line_MHz": 1.77}, "O3": {"Vzz_1e21_V_per_m2": 9.56, "asymmetry": 0.06, "Vzz_axis": "at 12° to its shortest bond (to Si)", "isotope": "17O", "quadrupole_coupling_size_MHz": 5.91, "highest_NQR_line_MHz": 1.77}, "O4": {"Vzz_1e21_V_per_m2": 9.09, "asymmetry": 0.22, "Vzz_axis": "at 19° to its shortest bond (to Si)", "isotope": "17O", "quadrupole_coupling_size_MHz": 5.62, "highest_NQR_line_MHz": 1.67}}}, "structure": {"cell": {"a": 5.102, "b": 8.171, "c": 9.377, "beta": 119.96}, "sites": [["Si", "4e", 0.1559, 0.2502, 0.105], ["Si", "4e", 0.2126, 0.6023, 0.2521], ["O", "4e", 0.0063, 0.1174, 0.1704], ["O", "4e", 0.0789, 0.7062, 0.0839], ["O", "4e", 0.2403, 0.0873, 0.7168], ["O", "4e", 0.4582, 0.1737, 0.118]], "relaxed_in": "r²SCAN", "starting_structure": "a calculated one from the Materials Project"}, "ground_state": {"method": "r²SCAN", "program": "dft", "energy_above_hull_meV_per_atom": 9, "magnetic_order": "none"}, "notes_on_the_results": {"notes": ["By Löwdin's projections, O2's p orbital along the axis of Vzz holds 1.59 electrons, and the two across it 1.82 each on average; O3's p orbital along the axis of Vzz holds 1.59 electrons, and the two across it 1.82 each on average; O4's p orbital along the axis of Vzz holds 1.59 electrons, and the two across it 1.81 each on average. These counts move charge from anions to cations, so they compare only between sites with like neighbours, and to about 0.03 electron. In our tests such counts followed large changes of a gradient, but not always those of about 10%.", "The remaining notes are on the crystal's structure and ground state.", "The crystal lies 9 meV per atom above another structure of this formula, a measured one (COD 9005017) in space group P3_221."]}, "run_times": {"this_property": ["r²SCAN single point with electric field gradients (24 atoms, 120 k-points): 8 s on 16 vCPUs (Intel Xeon).", "r²SCAN single point (24 atoms, 120 k-points): 14 s on 16 vCPUs (Intel Xeon).", "Together these used 5.9 vCPU-minutes."]}}